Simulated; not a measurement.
{"subject": "Segregation of Si in place of Co to the coincidence interface of Si-terminated CoSi2(111) with Ru(0001)", "series": ["Guests in place of Co at the coincidence interface of Si-terminated CoSi2(111) with Ru(0001), in which the guest changes", "Si in place of Co at the interfaces of CoSi2 (fluorite), in which the other material or the faces that meet changes"], "method": "Plane-wave PAW r²SCAN, at a cutoff of 510 eV, with no spin–orbit coupling, zero-point energy or entropy. The periodic cell has 157 sites and one guest for every 0.86 nm² of the interface, 9.9 Å from its images. Its size is fixed, and its second interface, whose atoms are held, is 15.3 Å away across the CoSi2. The learned potential PET-MAD proposed forms at the interface from 30 starts. r²SCAN relaxed 3 of those forms, mostly the likeliest to be lowest. The perfect crystal, in a cell of 96 sites, was searched likewise. A guest beside a vacancy wasn't tried, and a large one may lie lower there. Nor was it tried on the sites of the Ru or inside that, where it may lie lower. Relaxations ran to 0.015 eV/Å, looser than the program's default, on 4 k-points with a Gaussian smearing of 0.25 eV. Each energy is a single point on 27 k-points, at a smearing of 0.15 eV, with a search for lower electronic states, extrapolated to no smearing. In those the program solves a few k-points and interpolates to the rest, which isn't its default, and the search's trials take a coarser mesh. The other cells' meshes are about as dense. The other methods are such single points on r²SCAN's lowest structures, scaled to their own volume of CoSi2: PBEsol (390 eV, lengths × 0.9993) and RPBE (390 eV, lengths × 1.0144). Neighbours are an element's atoms up to 1.25 times as far as its nearest. A segregation energy is a form's energy less that of the guest's lowest form in the perfect crystal, so a negative one means that the interface binds it. Whether the guest would dissolve or precipitate isn't tested.", "known_errors": "In our tests on 6 cases at interfaces, twice the area moved the lowest segregation energy by 0.04 eV on average (8% of the mean size, and at most 0.11 eV), and the change in the work of separation by 0.07 eV on average (8% of the mean size, and at most 0.18 eV). Harder searches on other potentials found a form over 0.05 eV lower, in the bulk or at the interface, in none of 20 random cases, and on the faces in 4 of 20. None of those tests had a compound wire or SiO2. ", "lab_check": "Too few measurements could be compared to pass or fail our segregation energies at interfaces. Against the only one, a loosely measured enthalpy at Al's interface with Al₂O₃, r²SCAN bound the guest too weakly, by 57% of the measured size.", "clean_interface": {"method": "r²SCAN", "surface_cells_of_wire_and_partner": [7, 13], "angle_between_their_shortest_lattice_vectors_deg": 5.2, "wire_strain_percent": 0, "partner_principal_strains_percent": [2.0, 2.0], "wire_thickness_A": 15.3, "partner_thickness_A": 8.5, "wire_atoms_in_a_full_layer": 21, "wire_atoms_added_at_the_interface": 0, "wires_outer_layers": [{"atoms": 21, "spacing_from_the_partners_first_layer_A": 2.6}], "pairs_across_the_interface": {"Co-Ru": {"shortest_A": 2.7, "within_3.26_A": {"pairs_per_nm2": 17.5, "mean_A": 2.77}}, "Si-Ru": {"shortest_A": 2.28, "within_3.08_A": {"pairs_per_nm2": 29.2, "mean_A": 2.61}}}, "a_layer_of_the_wire": "It has 3 planes, over which its values are means. The outermost plane is 1.89 Å from the partner's first layer.", "work_of_separation_J_m2": 3.85, "work_of_parting_one_layer_within_the_wire_J_m2": 3.13, "found_by": "learned potentials' searches over translations and the number of the wire's formula units, with the lowest forms relaxed in r²SCAN. The orientation and termination were chosen, and the interface was kept sharp."}, "in_the_perfect_crystal": [{"form": "in place of Co", "r²SCAN": {"site_without_the_guest": {"neighbours": "8 Si at a mean 2.30 Å", "Voronoi_volume_A3": 10.6}, "guest_to_neighbours_A": {"Si": [2.45, 2.45, 2.45, 2.45, 2.45, 2.45, 2.45, 2.45]}, "guest_Voronoi_volume_A3": 12.7, "largest_move_of_the_host_A": 0.15, "guest_Bader_charge_e": -0.8}}], "at_the_interface": [{"form": "in place of Co, 1.3 Å from the plane (the roomiest site)", "such_places_per_nm2": 1.17, "r²SCAN": {"site_without_the_guest": {"neighbours": "7 Si at a mean 2.44 Å and 3 Ru at a mean 2.82 Å", "Voronoi_volume_A3": 12.8}, "guest_off_that_site_A": 0.33, "guest_to_neighbours_A": {"Ru": [2.57, 2.57, 2.57], "Si": [2.6, 2.6, 2.61, 2.65, 2.66, 2.66, 3.1]}, "guest_Voronoi_volume_A3": 14.7, "largest_move_of_the_host_A": 0.25, "guest_Bader_charge_e": 0.12, "segregation_energy_eV": -0.97}}, {"form": "in place of Co, 1.8 Å from the plane (the tightest site)", "such_places_per_nm2": 3.5, "r²SCAN": {"site_without_the_guest": {"neighbours": "7 Si at a mean 2.26 Å and 1 Ru at a mean 2.73 Å", "Voronoi_volume_A3": 10.6}, "guest_to_neighbours_A": {"Si": [2.36, 2.37, 2.42, 2.43, 2.45, 2.47, 2.52], "Ru": [2.46]}, "guest_Voronoi_volume_A3": 12.5, "largest_move_of_the_host_A": 0.3, "guest_Bader_charge_e": -0.48, "segregation_energy_eV": -0.01}}, {"form": "in place of Co, 1.4 Å from the plane", "such_places_per_nm2": 3.5, "r²SCAN": {"site_without_the_guest": {"neighbours": "7 Si at a mean 2.35 Å and 3 Ru at a mean 2.77 Å", "Voronoi_volume_A3": 11.2}, "guest_off_that_site_A": 0.39, "guest_to_neighbours_A": {"Si": [2.41, 2.42, 2.46, 2.5, 2.55, 2.97, 3.0], "Ru": [2.42, 2.52, 2.78]}, "guest_Voronoi_volume_A3": 13.1, "largest_move_of_the_host_A": 0.4, "guest_Bader_charge_e": -0.1, "segregation_energy_eV": 0.01}}], "lowest_form": {"segregation_energy_eV": {"r²SCAN": -0.97, "PBEsol": -1.15, "RPBE": -0.98}, "agreement": "The methods agree on the sign. In r²SCAN, PBEsol and RPBE the interface binds the guest. They span 0.18 eV, or 16% of the largest."}, "cohesion": {"method": "The cell is parted between its two materials by 13 Å of vacuum, with a dipole correction, and relaxed. The change in the work of separation is the guest's energy on the faces less that in its lowest form at the interface (Rice and Wang's measure), so a positive one strengthens it and a negative one embrittles it. This is ideal brittle parting, with no plasticity, and it matters only as far as the guest gathers there. r²SCAN relaxed 3 of the potential's forms on the faces. The two materials stay joined at the cell's second interface.", "lab_check": "This sort missed its lab check, of the sign of a guest's effect on adhesion. With the guest in the lowest form that counted on either face, r²SCAN (in some cases r²SCAN+rVV10) had the right sign in 12 of 13 cases where it lowers a measured adhesion, and in 6 of 11 where it raises one (3 of 11 before we found values on oxides' faces unsound, and stopped counting them). With the guest kept on the wire's face those were 9 of 13 and 9 of 11. Most of the measurements are loose, and a bare face can be far more reactive than a real one.", "with_the_guest_on_the_face_of_the_wire": {"form": "in place of Co, 0.2 Å beneath the outermost plane of the face of CoSi2", "r²SCAN": {"site_without_the_guest": {"neighbours": "7 Si at a mean 2.29 Å"}, "guest_off_that_site_A": 0.43, "guest_to_neighbours_A": {"Si": [2.4, 2.4, 2.4, 2.53, 2.53, 2.53, 2.73]}, "largest_move_of_the_host_A": 0.25, "guest_Bader_charge_e": -0.44, "change_in_work_function_eV": -0.25, "segregation_energy_eV": -1.46}, "change_in_work_of_separation_eV_per_guest": {"r²SCAN": -0.48, "PBEsol": -0.25, "RPBE": -0.29}, "at_this_coverage": {"r²SCAN": {"J_m2": -0.09, "percent_of_the_clean_work": -2.3}}, "agreement": "The methods agree on the sign. In r²SCAN, PBEsol and RPBE it lowers the work of this parting, which isn't the easiest. They span 0.23 eV, or 48% of the largest."}, "with_the_guest_on_the_face_of_the_other_material": {"form": "1.6 Å beyond the outermost plane of the face of Ru, with one Co site left empty on the other face", "r²SCAN": {"site_without_the_guest": {"neighbours": "7 Si at a mean 2.29 Å"}, "guest_to_neighbours_A": {"Ru": [2.34, 2.34, 2.34]}, "largest_move_of_the_host_A": 0.15, "guest_Bader_charge_e": 0.56, "change_in_work_function_eV": 0.06, "segregation_energy_eV": -1.46}, "change_in_work_of_separation_eV_per_guest": {"r²SCAN": -0.49, "PBEsol": -0.22, "RPBE": -0.27}, "at_this_coverage": {"r²SCAN": {"J_m2": -0.09, "percent_of_the_clean_work": -2.4}}, "agreement": "The methods agree on the sign. In r²SCAN, PBEsol and RPBE it lowers the work of separation of the interface. They span 0.27 eV, or 55% of the largest."}, "notes_on_the_results": {"doubts": ["The clean CoSi2 parts more easily within itself, so this isn't where the joint would break, and its own atoms may also gain by staying on the other face."]}}, "structure": {"about": "The lowest form at the interface, relaxed in r²SCAN, in Å, from the guest outwards. The interface is normal to z.", "cell": [[9.396, 3.255, 0.0], [-7.517, 6.51, 0.0], [5.638, -1.085, 23.791]], "atoms": "Si 0.00 0.00 0.00; Ru 1.39 -0.60 2.07; Ru -1.22 -0.89 2.07; Ru -0.17 1.51 2.07; Si -0.08 2.60 0.09; Si 2.30 -1.22 0.10; Si -2.21 -1.37 0.10; Si 0.00 -2.19 -1.49; Si -1.90 1.10 -1.49; Si 1.91 1.10 -1.49; Si 0.00 0.00 -3.10; Ru 0.37 -3.15 1.97; Ru -2.92 1.26 1.97; Ru 2.55 1.91 1.97; Co -3.77 0.10 -0.50; Co 1.81 -3.31 -0.50; Co 1.97 3.22 -0.50; Co -1.94 -3.26 -0.93; Co -1.85 3.32 -0.93; Co 3.80 -0.05 -0.93; Co 0.03 -2.13 -3.76; Co -1.86 1.05 -3.76; Co 1.84 1.10 -3.76; Si -0.22 -4.33 0.00; Si -3.63 2.36 0.01; Si 3.86 1.97 0.01; Ru 0.17 -1.64 4.08; Ru -1.50 0.67 4.09; Ru 1.34 0.97 4.08; Ru 4.13 -0.38 1.79; Ru 2.98 -2.92 1.92; Ru -4.02 -1.12 1.92; Ru 1.04 4.04 1.92; Si -3.80 -2.14 -1.65; Si 3.76 -2.21 -1.65; Si 0.05 4.36 -1.65; Si 1.87 -3.27 -2.95; Si -3.76 0.02 -2.95; Si 1.90 3.25 -2.95; Si -1.89 -3.25 -3.15; Si -1.87 3.27 -3.15; Si 3.76 0.00 -3.16; Si -1.86 -1.09 -4.62; Si 1.88 -1.07 -4.62; Si -0.01 2.17 -4.62; Ru -2.63 -1.89 4.00; Ru 2.96 -1.33 3.99; Ru -0.32 3.23 3.99; Si 5.64 -1.08 -0.02; Ru -1.01 -4.09 3.97; Ru -3.04 2.93 3.97; Co -3.76 -2.11 -3.87; Ru 4.05 1.17 3.97; Co 3.72 -2.19 -3.87; Co 0.05 4.32 -3.87; Ru 1.76 -3.89 4.02; Ru -4.25 0.43 4.02; Ru 2.49 3.48 4.02; Ru -5.64 1.09 1.31; Si -5.64 1.09 -1.46; Ru -1.33 -0.96 6.01; Ru 1.51 -0.67 6.01; Ru -0.17 1.65 6.01; Si -3.76 2.14 -4.57; Si 0.01 -2.17 -6.10; Si -1.88 1.08 -6.10; Si 1.88 1.09 -6.10; Ru 5.79 -2.74 1.79; Co -5.64 1.09 -3.73; Ru 0.32 -3.22 6.10; Ru -2.95 1.34 6.10; Ru 2.63 1.90 6.10; Ru 5.64 -1.08 3.92; Ru 7.00 -0.13 1.79; Co -1.86 -1.07 -6.90; Co 1.87 -1.07 -6.90; Co 0.00 2.16 -6.90; Si -5.67 -1.06 -4.57; Si 5.64 -1.08 -4.60; Ru 3.05 -2.92 6.12; Ru -4.05 -1.17 6.12; Ru 4.25 -0.42 6.09; Ru 1.01 4.10 6.12; Si -3.75 -2.16 -6.15; Si 3.75 -2.17 -6.15; Si 0.01 4.33 -6.15; Si 0.00 0.00 -7.69; Co -3.77 2.16 -6.86; Ru 0.16 -1.48 8.02; Ru -1.37 0.61 8.02; Ru 1.21 0.89 8.02; Si -5.64 1.09 -6.07; Ru -5.64 1.09 6.18; Si -1.87 -3.25 -7.61; Si 3.76 0.01 -7.61; Si -1.88 3.25 -7.61; Si -3.76 0.01 -7.66; Ru -2.53 -1.89 8.13; Ru 2.91 -1.24 8.13; Ru -0.37 3.15 8.13; Ru 5.76 -2.61 6.09; Co -5.64 -1.07 -6.86; Co 5.64 -1.08 -6.88; Si -7.48 2.19 -4.57; Ru 4.00 1.13 8.17; Ru 6.91 -0.21 6.09; Ru 1.73 -3.76 8.28; Ru -4.12 0.39 8.28; Ru 2.40 3.38 8.28; Si -1.88 -1.04 -9.19; Si 1.85 -1.11 -9.19; Si 0.04 2.15 -9.19; Co 0.00 0.00 -10.01; Ru 4.54 -3.61 8.17; Si -5.64 3.26 -7.66; Si -3.79 2.17 -9.15; Si 0.04 -2.39 10.10; Si -2.09 1.16 10.10; Si 2.05 1.24 10.10; Co -7.50 2.17 -6.86; Co 0.00 0.00 10.40; Ru 5.64 -1.08 8.74; Co -1.83 -3.23 -9.89; Co 3.72 0.03 -9.89; Co -1.88 3.21 -9.89; Co -3.77 0.05 -9.99; Si -7.51 0.00 -7.66; Si -5.62 -1.06 -9.15; Si 5.64 -1.08 -9.15; Si 3.65 -2.35 10.07; Si -1.88 1.07 -10.79; Si 0.02 -2.15 -10.79; Si 1.86 1.10 -10.79; Co 3.78 -0.10 10.56; Si -3.76 -2.16 -10.60; Si 5.54 1.28 10.07; Si -5.64 1.09 10.08; Co 1.85 -3.30 10.97; Co -3.79 0.06 10.97; Co 1.94 3.26 10.97; Si -1.85 -1.07 11.52; Si 1.86 -1.06 11.52; Si 0.00 2.14 11.52; Ru 8.38 -0.77 8.17; Co -5.67 3.22 -9.99; Si -7.50 2.14 -9.15; Si -3.76 4.34 -10.60; Si -5.64 1.09 -10.84; Co 5.71 -3.18 10.56; Si 3.79 2.13 11.67; Co -7.47 -0.01 -9.99; Si 7.73 -2.17 10.07; Si 5.64 -1.08 11.54; Co 7.42 0.03 10.56; Si 3.78 -4.29 11.67; Si -9.39 1.09 -10.60; Si 9.35 -1.09 11.67"}, "run_times": ["relaxations with the learned potential PET-MAD, which propose the guest's sites, 3 runs (96 to 157 atoms): 52 to 312 s each on 16 vCPUs (AMD EPYC, Intel Xeon).", "r²SCAN relaxation, 7 runs (96 to 157 atoms): 70 to 473 s each on 8 vCPUs (AMD EPYC, Intel Xeon).", "r²SCAN single point, with a search for lower electronic states, in the DFT code, 2 runs (96 atoms): 462 to 477 s each on 8 vCPUs (AMD EPYC).", "PBEsol stresses of the perfect crystal, for its lattice, in the DFT code (3 atoms): 6 s on 16 vCPUs (AMD EPYC).", "PBEsol single point, with a search for lower electronic states, in the DFT code, 2 runs (96 atoms): 176 to 182 s each on 8 vCPUs (AMD EPYC).", "RPBE stresses of the perfect crystal, for its lattice, in the DFT code (3 atoms): 6 s on 16 vCPUs (AMD EPYC).", "RPBE single point, with a search for lower electronic states, in the DFT code, 2 runs (96 atoms): 163 to 236 s each on 8 vCPUs (AMD EPYC).", "r²SCAN single point, with a search for lower electronic states, in the DFT code, 6 runs (157 atoms): 985 to 1,915 s each on 16 vCPUs (AMD EPYC).", "PBEsol single point, with a search for lower electronic states, in the DFT code, 2 runs (157 atoms): 483 to 888 s each on 16 vCPUs (AMD EPYC, Intel Xeon).", "PBEsol single point, with a search for lower electronic states, in the DFT code, 2 runs (157 atoms): 26 to 33 s each on one H200.", "RPBE single point, with a search for lower electronic states, in the DFT code, 2 runs (157 atoms): 482 to 1,054 s each on 16 vCPUs (AMD EPYC, Intel Xeon).", "RPBE single point, with a search for lower electronic states, in the DFT code, 2 runs (157 atoms): 28 to 34 s each on one H200.", "r²SCAN relaxation (157 atoms): 15 s on one H200.", "r²SCAN relaxation, 2 runs (157 atoms): 313 to 436 s each on 16 vCPUs (AMD EPYC, Intel Xeon).", "r²SCAN relaxation, 2 runs (157 atoms): 16 to 19 s each on one H100.", "r²SCAN single point, with a search for lower electronic states, in the DFT code (157 atoms): 78 s on one H100.", "PBEsol single point, with a search for lower electronic states, in the DFT code (157 atoms): 30 s on one H100.", "RPBE single point, with a search for lower electronic states, in the DFT code (157 atoms): 31 s on one H100."]}